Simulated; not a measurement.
{"material": "amorphous Ti₀.₆Tb₀.₄O₁.₈ on 4H-SiC", "family": "amorphous insulators on GaN and silicon carbide", "design": {"channel": "4H-SiC", "host": "Ti", "guest": "Tb", "share": 0.4, "nitrogen": 0}, "what": "one periodic stack of amorphous Ti₀.₆Tb₀.₄O₁.₈ and 4H-SiC(0001), with two interfaces", "formula": "Tb14Ti21C120H24O75Si120", "method": "Quenched from the melt with the learned potential PET-MAD, and partly relaxed in r²SCAN (our DFT code) with the channel's inner planes held. The barriers use this stack's line-up, HSE06 edges for the channel, and dielectric-dependent PBE0 edges for the vibrating glass. The channel is two mirrored halves, whose backs are capped with hydrogen and face each other across a gap.", "check_against_measurements": {"summary": "Barriers for holes were compared with 18 photoemission values from three groups, mostly of simple oxides on GaN. A change of insulator within one group's values was 0.63 eV off, against 1.03 eV for predicting no change, but among the metal oxides alone it was hardly better than predicting no change. Barriers for electrons failed the same check (1.6 eV off, no better than no change), and oxynitrides, the interface's own dipole and the other properties are unchecked.", "properties": {"barrier for holes": {"bar": "missed, with an error in a change of 0.63 eV, where 0.5 was allowed and predicting no change gives 1.03", "least_change_taken_as_resolved": "0.65 eV"}}, "failed": {"barrier for electrons": "an error in a change of 1.63 eV, against a bar of 0.50 and 1.60 for predicting no change"}}, "caveats": ["The learned potential treated Tb as Y. DFT has Tb with its 4f shell in the core, so the edges leave out any 4f levels.", "The hybrid's gaps of these glasses can miss those of real films by about 2 eV either way. Silica's is 9.9 eV against a measured 8.9 (Afanas'ev and Stesmans, 2000), and MgO's barriers on GaN are 2.3 eV for holes and 0.1 for electrons, against a measured 1.2 and 2.8 (Supardan and colleagues, 2019)."], "caution": "Some of these results are doubtful; see the notes after them.", "quench_ps": 13.8, "barriers_ev": {"electrons": -0.424, "holes": 2.433}, "r2scan_gap_at_one_k_point_ev": 1.608, "largest_force_left_ev_angstrom": 0.121, "structure_from_learned_potential": {"lattice_angstrom": [[9.228, 5.328, 0.0], [-9.228, 5.328, 0.0], [0.0, 0.0, 45.766]], "sites_fractional": [["Si", 0.9984, 0.5068, 0.5989], ["Si", 0.1645, 0.8348, 0.5997], ["Si", 0.9974, 0.0037, 0.5986], ["Si", 0.1666, 0.3383, 0.5987], ["Si", 0.335, 0.6698, 0.599], ["Si", 0.3325, 0.1699, 0.5995], ["Si", 0.5002, 0.5055, 0.599], ["Si", 0.6671, 0.8363, 0.5982], ["Si", 0.5002, 0.0051, 0.6], ["Si", 0.6684, 0.3401, 0.5973], ["Si", 0.8343, 0.6725, 0.5993], ["Si", 0.8321, 0.174, 0.5989], ["C", 0.1675, 0.6698, 0.5858], ["C", 0.332, 0.0014, 0.5861], ["C", 0.1651, 0.17, 0.5855], ["C", 0.3333, 0.5029, 0.5848], ["C", 0.5006, 0.8379, 0.5855], ["C", 0.4994, 0.3376, 0.5855], ["C", 0.6678, 0.6701, 0.5848], ["C", 0.8318, 0.0057, 0.5853], ["C", 0.6651, 0.1701, 0.5848], ["C", 0.8346, 0.5073, 0.5843], ["C", 0.0005, 0.8378, 0.5851], ["C", 0.9998, 0.3391, 0.5854], ["Si", 0.1667, 0.6671, 0.5442], ["Si", 0.333, 0.9999, 0.5444], ["Si", 0.1664, 0.1671, 0.5441], ["Si", 0.3333, 0.5004, 0.5438], ["Si", 0.5, 0.8343, 0.5441], ["Si", 0.4997, 0.3342, 0.5441], ["Si", 0.667, 0.6669, 0.5438], ["Si", 0.8329, 0.0011, 0.5439], ["Si", 0.6661, 0.1667, 0.5438], ["Si", 0.8337, 0.5016, 0.5436], ["Si", 0.0002, 0.834, 0.544], ["Si", 0.9999, 0.3344, 0.544], ["C", 0.1667, 0.5, 0.5301], ["C", 0.3333, 0.8333, 0.5301], ["C", 0.1667, 1.0, 0.5301], ["C", 0.3333, 0.3333, 0.5301], ["C", 0.5, 0.6667, 0.5301], ["C", 0.5, 0.1667, 0.5301], ["C", 0.6667, 0.5, 0.5301], ["C", 0.8333, 0.8333, 0.5301], ["C", 0.6667, 1.0, 0.5301], ["C", 0.8333, 0.3333, 0.5301], ["C", 0.0, 0.6667, 0.5301], ["C", 0.0, 0.1667, 0.5301], ["Si", 0.1667, 0.5, 0.4888], ["Si", 0.3333, 0.8333, 0.4888], ["Si", 0.1667, 1.0, 0.4888], ["Si", 0.3333, 0.3333, 0.4888], ["Si", 0.5, 0.6667, 0.4888], ["Si", 0.5, 0.1667, 0.4888], ["Si", 0.6667, 0.5, 0.4888], ["Si", 0.8333, 0.8333, 0.4888], ["Si", 0.6667, 1.0, 0.4888], ["Si", 0.8333, 0.3333, 0.4888], ["Si", 0.0, 0.6667, 0.4888], ["Si", 0.0, 0.1667, 0.4888], ["C", 0.1667, 0.6667, 0.475], ["C", 0.3333, 0.0, 0.475], ["C", 0.1667, 0.1667, 0.475], ["C", 0.3333, 0.5, 0.475], ["C", 0.5, 0.8333, 0.475], ["C", 0.5, 0.3333, 0.475], ["C", 0.6667, 0.6667, 0.475], ["C", 0.8333, 0.0, 0.475], ["C", 0.6667, 0.1667, 0.475], ["C", 0.8333, 0.5, 0.475], ["C", 0.0, 0.8333, 0.475], ["C", 0.0, 0.3333, 0.475], ["Si", 0.1667, 0.6667, 0.4337], ["Si", 0.3333, 0.0, 0.4337], ["Si", 0.1667, 0.1667, 0.4337], ["Si", 0.3333, 0.5, 0.4337], ["Si", 0.5, 0.8333, 0.4337], ["Si", 0.5, 0.3333, 0.4337], ["Si", 0.6667, 0.6667, 0.4337], ["Si", 0.8333, 0.0, 0.4337], ["Si", 0.6667, 0.1667, 0.4337], ["Si", 0.8333, 0.5, 0.4337], ["Si", 0.0, 0.8333, 0.4337], ["Si", 0.0, 0.3333, 0.4337], ["C", 1.0, 0.5, 0.4201], ["C", 0.1667, 0.8333, 0.4201], ["C", 0.0, 0.0, 0.4201], ["C", 0.1667, 0.3333, 0.4201], ["C", 0.3333, 0.6667, 0.4201], ["C", 0.3333, 0.1667, 0.4201], ["C", 0.5, 0.5, 0.4201], ["C", 0.6667, 0.8333, 0.4201], ["C", 0.5, 1.0, 0.4201], ["C", 0.6667, 0.3333, 0.4201], ["C", 0.8333, 0.6667, 0.4201], ["C", 0.8333, 0.1667, 0.4201], ["Si", 1.0, 0.5, 0.3787], ["Si", 0.1667, 0.8333, 0.3787], ["Si", 0.0, 0.0, 0.3787], ["Si", 0.1667, 0.3333, 0.3787], ["Si", 0.3333, 0.6667, 0.3787], ["Si", 0.3333, 0.1667, 0.3787], ["Si", 0.5, 0.5, 0.3787], ["Si", 0.6667, 0.8333, 0.3787], ["Si", 0.5, 1.0, 0.3787], ["Si", 0.6667, 0.3333, 0.3787], ["Si", 0.8333, 0.6667, 0.3787], ["Si", 0.8333, 0.1667, 0.3787], ["C", 0.1667, 0.6667, 0.3649], ["C", 0.3333, 0.0, 0.3649], ["C", 0.1667, 0.1667, 0.3649], ["C", 0.3333, 0.5, 0.3649], ["C", 0.5, 0.8333, 0.3649], ["C", 0.5, 0.3333, 0.3649], ["C", 0.6667, 0.6667, 0.3649], ["C", 0.8333, 0.0, 0.3649], ["C", 0.6667, 0.1667, 0.3649], ["C", 0.8333, 0.5, 0.3649], ["C", 0.0, 0.8333, 0.3649], ["C", 0.0, 0.3333, 0.3649], ["H", 0.1667, 0.6667, 0.3416], ["H", 0.3333, 0.0, 0.3416], ["H", 0.1667, 0.1667, 0.3416], ["H", 0.3333, 0.5, 0.3416], ["H", 0.5, 0.8333, 0.3416], ["H", 0.5, 0.3333, 0.3416], ["H", 0.6667, 0.6667, 0.3416], ["H", 0.8333, 0.0, 0.3416], ["H", 0.6667, 0.1667, 0.3416], ["H", 0.8333, 0.5, 0.3416], ["H", 0.0, 0.8333, 0.3416], ["H", 0.0, 0.3333, 0.3416], ["Si", 0.9976, 0.4999, 0.0008], ["Si", 0.1672, 0.8347, 0.999], ["Si", 0.0011, 0.0018, 0.9997], ["Si", 0.1652, 0.3348, 0.0002], ["Si", 0.3311, 0.6675, 0.9995], ["Si", 0.3317, 0.1722, 0.9992], ["Si", 0.4957, 0.4998, 0.001], ["Si", 0.6661, 0.8297, 0.998], ["Si", 0.5012, 0.0045, 0.9987], ["Si", 0.6686, 0.341, 0.9999], ["Si", 0.8372, 0.6698, 0.9996], ["Si", 0.836, 0.1674, 0.9987], ["C", 0.1658, 0.668, 0.0139], ["C", 0.3336, 0.0032, 0.0123], ["C", 0.1654, 0.1687, 0.014], ["C", 0.3305, 0.5016, 0.014], ["C", 0.5004, 0.8351, 0.0121], ["C", 0.4991, 0.3351, 0.0142], ["C", 0.6664, 0.6663, 0.0133], ["C", 0.8317, 0.9985, 0.0128], ["C", 0.6691, 0.1702, 0.0125], ["C", 0.8346, 0.5032, 0.0143], ["C", 0.0027, 0.8369, 0.0133], ["C", 0.9986, 0.3333, 0.0136], ["Si", 0.1666, 0.6671, 0.0549], ["Si", 0.3334, 0.0006, 0.0543], ["Si", 0.1665, 0.1669, 0.055], ["Si", 0.3326, 0.5003, 0.0551], ["Si", 0.5002, 0.8337, 0.0542], ["Si", 0.4999, 0.3335, 0.055], ["Si", 0.6668, 0.6668, 0.0546], ["Si", 0.8327, 0.9995, 0.0544], ["Si", 0.6673, 0.1672, 0.0544], ["Si", 0.8334, 0.5006, 0.0551], ["Si", 0.0007, 0.8341, 0.0547], ["Si", 0.9995, 0.333, 0.0549], ["C", 0.1667, 0.5, 0.0687], ["C", 0.3333, 0.8333, 0.0687], ["C", 0.1667, 1.0, 0.0687], ["C", 0.3333, 0.3333, 0.0687], ["C", 0.5, 0.6667, 0.0687], ["C", 0.5, 0.1667, 0.0687], ["C", 0.6667, 0.5, 0.0687], ["C", 0.8333, 0.8333, 0.0687], ["C", 0.6667, 1.0, 0.0687], ["C", 0.8333, 0.3333, 0.0687], ["C", 0.0, 0.6667, 0.0687], ["C", 0.0, 0.1667, 0.0687], ["Si", 0.1667, 0.5, 0.11], ["Si", 0.3333, 0.8333, 0.11], ["Si", 0.1667, 1.0, 0.11], ["Si", 0.3333, 0.3333, 0.11], ["Si", 0.5, 0.6667, 0.11], ["Si", 0.5, 0.1667, 0.11], ["Si", 0.6667, 0.5, 0.11], ["Si", 0.8333, 0.8333, 0.11], ["Si", 0.6667, 1.0, 0.11], ["Si", 0.8333, 0.3333, 0.11], ["Si", 0.0, 0.6667, 0.11], ["Si", 0.0, 0.1667, 0.11], ["C", 0.1667, 0.6667, 0.1238], ["C", 0.3333, 0.0, 0.1238], ["C", 0.1667, 0.1667, 0.1238], ["C", 0.3333, 0.5, 0.1238], ["C", 0.5, 0.8333, 0.1238], ["C", 0.5, 0.3333, 0.1238], ["C", 0.6667, 0.6667, 0.1238], ["C", 0.8333, 0.0, 0.1238], ["C", 0.6667, 0.1667, 0.1238], ["C", 0.8333, 0.5, 0.1238], ["C", 0.0, 0.8333, 0.1238], ["C", 0.0, 0.3333, 0.1238], ["Si", 0.1667, 0.6667, 0.1651], ["Si", 0.3333, 0.0, 0.1651], ["Si", 0.1667, 0.1667, 0.1651], ["Si", 0.3333, 0.5, 0.1651], ["Si", 0.5, 0.8333, 0.1651], ["Si", 0.5, 0.3333, 0.1651], ["Si", 0.6667, 0.6667, 0.1651], ["Si", 0.8333, 0.0, 0.1651], ["Si", 0.6667, 0.1667, 0.1651], ["Si", 0.8333, 0.5, 0.1651], ["Si", 0.0, 0.8333, 0.1651], ["Si", 0.0, 0.3333, 0.1651], ["C", 1.0, 0.5, 0.1787], ["C", 0.1667, 0.8333, 0.1787], ["C", 0.0, 0.0, 0.1787], ["C", 0.1667, 0.3333, 0.1787], ["C", 0.3333, 0.6667, 0.1787], ["C", 0.3333, 0.1667, 0.1787], ["C", 0.5, 0.5, 0.1787], ["C", 0.6667, 0.8333, 0.1787], ["C", 0.5, 1.0, 0.1787], ["C", 0.6667, 0.3333, 0.1787], ["C", 0.8333, 0.6667, 0.1787], ["C", 0.8333, 0.1667, 0.1787], ["Si", 1.0, 0.5, 0.2201], ["Si", 0.1667, 0.8333, 0.2201], ["Si", 0.0, 0.0, 0.2201], ["Si", 0.1667, 0.3333, 0.2201], ["Si", 0.3333, 0.6667, 0.2201], ["Si", 0.3333, 0.1667, 0.2201], ["Si", 0.5, 0.5, 0.2201], ["Si", 0.6667, 0.8333, 0.2201], ["Si", 0.5, 1.0, 0.2201], ["Si", 0.6667, 0.3333, 0.2201], ["Si", 0.8333, 0.6667, 0.2201], ["Si", 0.8333, 0.1667, 0.2201], ["C", 0.1667, 0.6667, 0.2338], ["C", 0.3333, 0.0, 0.2338], ["C", 0.1667, 0.1667, 0.2338], ["C", 0.3333, 0.5, 0.2338], ["C", 0.5, 0.8333, 0.2338], ["C", 0.5, 0.3333, 0.2338], ["C", 0.6667, 0.6667, 0.2338], ["C", 0.8333, 0.0, 0.2338], ["C", 0.6667, 0.1667, 0.2338], ["C", 0.8333, 0.5, 0.2338], ["C", 0.0, 0.8333, 0.2338], ["C", 0.0, 0.3333, 0.2338], ["H", 0.1667, 0.6667, 0.2572], ["H", 0.3333, 0.0, 0.2572], ["H", 0.1667, 0.1667, 0.2572], ["H", 0.3333, 0.5, 0.2572], ["H", 0.5, 0.8333, 0.2572], ["H", 0.5, 0.3333, 0.2572], ["H", 0.6667, 0.6667, 0.2572], ["H", 0.8333, 0.0, 0.2572], ["H", 0.6667, 0.1667, 0.2572], ["H", 0.8333, 0.5, 0.2572], ["H", 0.0, 0.8333, 0.2572], ["H", 0.0, 0.3333, 0.2572], ["O", 0.6692, 0.357, 0.9646], ["O", 0.655, 0.1813, 0.905], ["O", 0.9002, 0.581, 0.7612], ["Tb", 0.981, 0.4853, 0.725], ["Ti", 0.8391, 0.8581, 0.6594], ["Ti", 0.6572, 0.8714, 0.7093], ["O", 0.2308, 0.0443, 0.8165], ["O", 0.2149, 0.0658, 0.7223], ["Tb", 0.4937, 0.46, 0.872], ["Tb", 0.0016, 0.0564, 0.7245], ["Ti", 0.824, 0.3413, 0.6559], ["O", 0.8364, 0.9816, 0.6887], ["O", 0.3141, 0.6617, 0.9633], ["O", 0.352, 0.5228, 0.6866], ["O", 0.5011, 0.5268, 0.6345], ["O", 0.1831, 0.535, 0.7428], ["O", 0.5542, 0.8825, 0.8915], ["O", 0.9826, 0.5137, 0.635], ["O", 0.6617, 0.8279, 0.8206], ["Ti", 0.6649, 0.3891, 0.7039], ["Ti", 0.037, 0.9174, 0.8203], ["O", 0.047, 0.7656, 0.8075], ["O", 0.692, 0.3541, 0.6324], ["Tb", 0.8364, 0.526, 0.8097], ["Tb", 0.3399, 0.6812, 0.8808], ["Tb", 0.3103, 0.1694, 0.6794], ["O", 0.5052, 0.0134, 0.6359], ["O", 0.6631, 0.8191, 0.9619], ["O", 0.4264, 0.486, 0.7565], ["O", 0.8507, 0.1618, 0.9624], ["O", 0.7777, 0.8848, 0.7444], ["O", 0.9272, 0.2218, 0.7382], ["Ti", 0.7517, 0.1687, 0.7486], ["Ti", 0.0106, 0.148, 0.939], ["Tb", 0.6637, 0.9894, 0.9342], ["O", 0.8333, 0.1994, 0.6347], ["O", 0.6997, 0.5798, 0.8416], ["O", 0.9526, 0.9959, 0.7967], ["Ti", 0.1619, 0.3828, 0.6728], ["Tb", 0.5092, 0.2057, 0.9375], ["O", 0.1671, 0.8192, 0.963], ["O", 0.0072, 0.0145, 0.9635], ["O", 0.8697, 0.0547, 0.9098], ["O", 0.8452, 0.6883, 0.6355], ["O", 0.2802, 0.8428, 0.752], ["Ti", 0.0077, 0.6984, 0.6628], ["O", 0.4027, 0.572, 0.8489], ["O", 0.1692, 0.232, 0.9152], ["O", 0.3366, 0.8485, 0.8519], ["Ti", 0.5186, 0.0175, 0.6759], ["O", 0.0002, 0.5009, 0.9647], ["O", 0.0055, 0.8453, 0.7386], ["O", 0.7143, 0.3188, 0.8408], ["O", 0.6349, 0.0329, 0.7197], ["Ti", 0.3356, 0.6963, 0.7515], ["O", 0.5033, 0.0883, 0.814], ["Ti", 0.1852, 0.8816, 0.722], ["O", 0.9973, 0.3831, 0.683], ["O", 0.3718, 0.7079, 0.7905], ["O", 0.4967, 0.7213, 0.7309], ["O", 0.332, 0.1885, 0.9639], ["Ti", 0.3259, 0.3835, 0.9349], ["O", 0.4532, 0.3739, 0.8174], ["O", 0.7019, 0.0415, 0.7822], ["Tb", 0.8429, 0.3828, 0.884], ["O", 0.6699, 0.824, 0.6341], ["O", 0.3311, 0.1719, 0.6343], ["O", 0.3481, 0.9816, 0.6901], ["Ti", 0.1512, 0.6522, 0.9466], ["Ti", 0.8287, 0.6936, 0.7507], ["O", 0.4836, 0.3746, 0.9169], ["O", 0.7727, 0.5194, 0.9002], ["O", 0.6481, 0.7105, 0.6853], ["O", 0.8162, 0.3172, 0.7881], ["Tb", 0.295, 0.8572, 0.807], ["O", 0.6422, 0.2276, 0.6804], ["O", 0.8441, 0.675, 0.9646], ["O", 0.6825, 0.5629, 0.7266], ["O", 0.1394, 0.6165, 0.9081], ["O", 0.3499, 0.671, 0.6346], ["O", 0.7294, 0.3228, 0.7337], ["O", 0.7014, 0.7097, 0.8911], ["O", 0.4271, 0.2032, 0.8647], ["Ti", 0.7621, 0.9015, 0.7876], ["O", 0.1662, 0.3467, 0.6344], ["O", 0.1608, 0.3296, 0.964], ["O", 0.4782, 0.4994, 0.9653], ["O", 0.4793, 0.3626, 0.7006], ["Tb", 0.672, 0.6099, 0.9362], ["O", 0.9725, 0.9916, 0.634], ["Ti", 0.7129, 0.1801, 0.8149], ["Ti", 0.4126, 0.1986, 0.8265], ["Tb", 0.5288, 0.0501, 0.8673], ["O", 0.9405, 0.5775, 0.8544], ["O", 0.9798, 0.8383, 0.6798], ["Tb", 0.7626, 0.9166, 0.8684], ["O", 0.3735, 0.5282, 0.9092], ["O", 0.1395, 0.2239, 0.6901], ["O", 0.9433, 0.8668, 0.8559], ["O", 0.1442, 0.8124, 0.6356], ["O", 0.7509, 0.0999, 0.8471], ["O", 0.106, 0.7043, 0.699], ["O", 0.7382, 0.6924, 0.7851], ["Tb", 0.4975, 0.5945, 0.8053], ["Ti", 0.8344, 0.66, 0.8697], ["O", 0.5182, 0.8467, 0.6791], ["Ti", 0.488, 0.5317, 0.7214], ["Ti", 0.4888, 0.6615, 0.6582], ["O", 0.5112, 0.0189, 0.9626], ["O", 0.8352, 0.5047, 0.6842]]}, "structure_after_r2scan": {"lattice_angstrom": [[9.228, 5.328, 0.0], [-9.228, 5.328, 0.0], [0.0, 0.0, 45.766]], "sites_fractional": [["Si", 0.9989, 0.5033, 0.5988], ["Si", 0.165, 0.832, 0.5996], ["Si", 0.9976, 0.0003, 0.5987], ["Si", 0.167, 0.335, 0.5985], ["Si", 0.336, 0.667, 0.5993], ["Si", 0.3327, 0.167, 0.5992], ["Si", 0.5004, 0.5018, 0.5986], ["Si", 0.6671, 0.8328, 0.5985], ["Si", 0.5, 0.0014, 0.5991], ["Si", 0.6685, 0.3364, 0.5975], ["Si", 0.8343, 0.6689, 0.5991], ["Si", 0.8324, 0.1699, 0.5985], ["C", 0.1683, 0.6672, 0.586], ["C", 0.332, 0.9988, 0.5859], ["C", 0.1651, 0.167, 0.5856], ["C", 0.3335, 0.5004, 0.5849], ["C", 0.501, 0.8348, 0.5856], ["C", 0.5001, 0.3348, 0.5855], ["C", 0.668, 0.6673, 0.5849], ["C", 0.8319, 0.0021, 0.5855], ["C", 0.6655, 0.1674, 0.5848], ["C", 0.8346, 0.504, 0.5845], ["C", 0.0007, 0.8349, 0.5853], ["C", 0.0001, 0.3362, 0.5855], ["Si", 0.167, 0.6665, 0.5442], ["Si", 0.3327, 0.9993, 0.5442], ["Si", 0.1661, 0.1664, 0.5441], ["Si", 0.3333, 0.5, 0.5438], ["Si", 0.5002, 0.8335, 0.5441], ["Si", 0.5, 0.3337, 0.544], ["Si", 0.6671, 0.6665, 0.5438], ["Si", 0.8328, 0.0004, 0.5439], ["Si", 0.6662, 0.1663, 0.5437], ["Si", 0.8336, 0.5011, 0.5436], ["Si", 0.0002, 0.8335, 0.544], ["Si", 0.0, 0.334, 0.5439], ["C", 0.1667, 0.5, 0.5301], ["C", 0.3333, 0.8333, 0.5301], ["C", 0.1667, 1.0, 0.5301], ["C", 0.3333, 0.3333, 0.5301], ["C", 0.5, 0.6667, 0.5301], ["C", 0.5, 0.1667, 0.5301], ["C", 0.6667, 0.5, 0.5301], ["C", 0.8333, 0.8333, 0.5301], ["C", 0.6667, 1.0, 0.5301], ["C", 0.8333, 0.3333, 0.5301], ["C", 0.0, 0.6667, 0.5301], ["C", 0.0, 0.1667, 0.5301], ["Si", 0.1667, 0.5, 0.4888], ["Si", 0.3333, 0.8333, 0.4888], ["Si", 0.1667, 1.0, 0.4888], ["Si", 0.3333, 0.3333, 0.4888], ["Si", 0.5, 0.6667, 0.4888], ["Si", 0.5, 0.1667, 0.4888], ["Si", 0.6667, 0.5, 0.4888], ["Si", 0.8333, 0.8333, 0.4888], ["Si", 0.6667, 1.0, 0.4888], ["Si", 0.8333, 0.3333, 0.4888], ["Si", 0.0, 0.6667, 0.4888], ["Si", 0.0, 0.1667, 0.4888], ["C", 0.1667, 0.6667, 0.475], ["C", 0.3333, 0.0, 0.475], ["C", 0.1667, 0.1667, 0.475], ["C", 0.3333, 0.5, 0.475], ["C", 0.5, 0.8333, 0.475], ["C", 0.5, 0.3333, 0.475], ["C", 0.6667, 0.6667, 0.475], ["C", 0.8333, 0.0, 0.475], ["C", 0.6667, 0.1667, 0.475], ["C", 0.8333, 0.5, 0.475], ["C", 0.0, 0.8333, 0.475], ["C", 0.0, 0.3333, 0.475], ["Si", 0.1667, 0.6667, 0.4337], ["Si", 0.3333, 0.0, 0.4337], ["Si", 0.1667, 0.1667, 0.4337], ["Si", 0.3333, 0.5, 0.4337], ["Si", 0.5, 0.8333, 0.4337], ["Si", 0.5, 0.3333, 0.4337], ["Si", 0.6667, 0.6667, 0.4337], ["Si", 0.8333, 0.0, 0.4337], ["Si", 0.6667, 0.1667, 0.4337], ["Si", 0.8333, 0.5, 0.4337], ["Si", 0.0, 0.8333, 0.4337], ["Si", 0.0, 0.3333, 0.4337], ["C", 1.0, 0.5, 0.4201], ["C", 0.1667, 0.8333, 0.4201], ["C", 0.0, 0.0, 0.4201], ["C", 0.1667, 0.3333, 0.4201], ["C", 0.3333, 0.6667, 0.4201], ["C", 0.3333, 0.1667, 0.4201], ["C", 0.5, 0.5, 0.4201], ["C", 0.6667, 0.8333, 0.4201], ["C", 0.5, 1.0, 0.4201], ["C", 0.6667, 0.3333, 0.4201], ["C", 0.8333, 0.6667, 0.4201], ["C", 0.8333, 0.1667, 0.4201], ["Si", 1.0, 0.5, 0.3787], ["Si", 0.1667, 0.8333, 0.3787], ["Si", 0.0, 0.0, 0.3787], ["Si", 0.1667, 0.3333, 0.3787], ["Si", 0.3333, 0.6667, 0.3787], ["Si", 0.3333, 0.1667, 0.3787], ["Si", 0.5, 0.5, 0.3787], ["Si", 0.6667, 0.8333, 0.3787], ["Si", 0.5, 1.0, 0.3787], ["Si", 0.6667, 0.3333, 0.3787], ["Si", 0.8333, 0.6667, 0.3787], ["Si", 0.8333, 0.1667, 0.3787], ["C", 0.1667, 0.6667, 0.3649], ["C", 0.3333, 0.0, 0.3649], ["C", 0.1667, 0.1667, 0.3649], ["C", 0.3333, 0.5, 0.3649], ["C", 0.5, 0.8333, 0.3649], ["C", 0.5, 0.3333, 0.3649], ["C", 0.6667, 0.6667, 0.3649], ["C", 0.8333, 0.0, 0.3649], ["C", 0.6667, 0.1667, 0.3649], ["C", 0.8333, 0.5, 0.3649], ["C", 0.0, 0.8333, 0.3649], ["C", 0.0, 0.3333, 0.3649], ["H", 0.1667, 0.6667, 0.3416], ["H", 0.3333, 0.0, 0.3416], ["H", 0.1667, 0.1667, 0.3416], ["H", 0.3333, 0.5, 0.3416], ["H", 0.5, 0.8333, 0.3416], ["H", 0.5, 0.3333, 0.3416], ["H", 0.6667, 0.6667, 0.3416], ["H", 0.8333, 0.0, 0.3416], ["H", 0.6667, 0.1667, 0.3416], ["H", 0.8333, 0.5, 0.3416], ["H", 0.0, 0.8333, 0.3416], ["H", 0.0, 0.3333, 0.3416], ["Si", 0.9969, 0.4962, 0.0014], ["Si", 0.1662, 0.8305, 0.9989], ["Si", 0.0011, 0.998, 0.0005], ["Si", 0.1652, 0.3312, 0.0004], ["Si", 0.3305, 0.6641, 0.9997], ["Si", 0.3323, 0.169, 0.9993], ["Si", 0.4952, 0.4966, 0.0013], ["Si", 0.666, 0.8256, 0.9986], ["Si", 0.5009, 0.0007, 0.9989], ["Si", 0.6681, 0.3383, 0.0002], ["Si", 0.8375, 0.6669, 0.0001], ["Si", 0.8368, 0.1643, 0.999], ["C", 0.1654, 0.6649, 0.014], ["C", 0.3331, 0.9997, 0.0121], ["C", 0.166, 0.1659, 0.0139], ["C", 0.3302, 0.4988, 0.0139], ["C", 0.5, 0.832, 0.0121], ["C", 0.4989, 0.3322, 0.0143], ["C", 0.6661, 0.6626, 0.0136], ["C", 0.8318, 0.9957, 0.013], ["C", 0.6693, 0.1677, 0.0122], ["C", 0.8342, 0.4999, 0.0145], ["C", 0.0029, 0.8338, 0.0136], ["C", 0.9991, 0.3305, 0.0137], ["Si", 0.1665, 0.6666, 0.055], ["Si", 0.333, 0.9999, 0.0542], ["Si", 0.1667, 0.1665, 0.055], ["Si", 0.3324, 0.4997, 0.0551], ["Si", 0.5, 0.833, 0.0543], ["Si", 0.4997, 0.333, 0.0551], ["Si", 0.6666, 0.6659, 0.0548], ["Si", 0.8327, 0.999, 0.0546], ["Si", 0.6674, 0.1669, 0.0543], ["Si", 0.8332, 0.4999, 0.0553], ["Si", 0.0009, 0.8335, 0.0549], ["Si", 0.9996, 0.3324, 0.055], ["C", 0.1667, 0.5, 0.0687], ["C", 0.3333, 0.8333, 0.0687], ["C", 0.1667, 1.0, 0.0687], ["C", 0.3333, 0.3333, 0.0687], ["C", 0.5, 0.6667, 0.0687], ["C", 0.5, 0.1667, 0.0687], ["C", 0.6667, 0.5, 0.0687], ["C", 0.8333, 0.8333, 0.0687], ["C", 0.6667, 1.0, 0.0687], ["C", 0.8333, 0.3333, 0.0687], ["C", 0.0, 0.6667, 0.0687], ["C", 0.0, 0.1667, 0.0687], ["Si", 0.1667, 0.5, 0.11], ["Si", 0.3333, 0.8333, 0.11], ["Si", 0.1667, 1.0, 0.11], ["Si", 0.3333, 0.3333, 0.11], ["Si", 0.5, 0.6667, 0.11], ["Si", 0.5, 0.1667, 0.11], ["Si", 0.6667, 0.5, 0.11], ["Si", 0.8333, 0.8333, 0.11], ["Si", 0.6667, 1.0, 0.11], ["Si", 0.8333, 0.3333, 0.11], ["Si", 0.0, 0.6667, 0.11], ["Si", 0.0, 0.1667, 0.11], ["C", 0.1667, 0.6667, 0.1238], ["C", 0.3333, 0.0, 0.1238], ["C", 0.1667, 0.1667, 0.1238], ["C", 0.3333, 0.5, 0.1238], ["C", 0.5, 0.8333, 0.1238], ["C", 0.5, 0.3333, 0.1238], ["C", 0.6667, 0.6667, 0.1238], ["C", 0.8333, 0.0, 0.1238], ["C", 0.6667, 0.1667, 0.1238], ["C", 0.8333, 0.5, 0.1238], ["C", 0.0, 0.8333, 0.1238], ["C", 0.0, 0.3333, 0.1238], ["Si", 0.1667, 0.6667, 0.1651], ["Si", 0.3333, 0.0, 0.1651], ["Si", 0.1667, 0.1667, 0.1651], ["Si", 0.3333, 0.5, 0.1651], ["Si", 0.5, 0.8333, 0.1651], ["Si", 0.5, 0.3333, 0.1651], ["Si", 0.6667, 0.6667, 0.1651], ["Si", 0.8333, 0.0, 0.1651], ["Si", 0.6667, 0.1667, 0.1651], ["Si", 0.8333, 0.5, 0.1651], ["Si", 0.0, 0.8333, 0.1651], ["Si", 0.0, 0.3333, 0.1651], ["C", 1.0, 0.5, 0.1787], ["C", 0.1667, 0.8333, 0.1787], ["C", 0.0, 0.0, 0.1787], ["C", 0.1667, 0.3333, 0.1787], ["C", 0.3333, 0.6667, 0.1787], ["C", 0.3333, 0.1667, 0.1787], ["C", 0.5, 0.5, 0.1787], ["C", 0.6667, 0.8333, 0.1787], ["C", 0.5, 1.0, 0.1787], ["C", 0.6667, 0.3333, 0.1787], ["C", 0.8333, 0.6667, 0.1787], ["C", 0.8333, 0.1667, 0.1787], ["Si", 1.0, 0.5, 0.2201], ["Si", 0.1667, 0.8333, 0.2201], ["Si", 0.0, 0.0, 0.2201], ["Si", 0.1667, 0.3333, 0.2201], ["Si", 0.3333, 0.6667, 0.2201], ["Si", 0.3333, 0.1667, 0.2201], ["Si", 0.5, 0.5, 0.2201], ["Si", 0.6667, 0.8333, 0.2201], ["Si", 0.5, 1.0, 0.2201], ["Si", 0.6667, 0.3333, 0.2201], ["Si", 0.8333, 0.6667, 0.2201], ["Si", 0.8333, 0.1667, 0.2201], ["C", 0.1667, 0.6667, 0.2338], ["C", 0.3333, 0.0, 0.2338], ["C", 0.1667, 0.1667, 0.2338], ["C", 0.3333, 0.5, 0.2338], ["C", 0.5, 0.8333, 0.2338], ["C", 0.5, 0.3333, 0.2338], ["C", 0.6667, 0.6667, 0.2338], ["C", 0.8333, 0.0, 0.2338], ["C", 0.6667, 0.1667, 0.2338], ["C", 0.8333, 0.5, 0.2338], ["C", 0.0, 0.8333, 0.2338], ["C", 0.0, 0.3333, 0.2338], ["H", 0.1667, 0.6667, 0.2572], ["H", 0.3333, 0.0, 0.2572], ["H", 0.1667, 0.1667, 0.2572], ["H", 0.3333, 0.5, 0.2572], ["H", 0.5, 0.8333, 0.2572], ["H", 0.5, 0.3333, 0.2572], ["H", 0.6667, 0.6667, 0.2572], ["H", 0.8333, 0.0, 0.2572], ["H", 0.6667, 0.1667, 0.2572], ["H", 0.8333, 0.5, 0.2572], ["H", 0.0, 0.8333, 0.2572], ["H", 0.0, 0.3333, 0.2572], ["O", 0.6675, 0.3555, 0.9647], ["O", 0.672, 0.1769, 0.9065], ["O", 0.9127, 0.5678, 0.7613], ["Tb", 0.9905, 0.4749, 0.7243], ["Ti", 0.8408, 0.8479, 0.6591], ["Ti", 0.6633, 0.8606, 0.7107], ["O", 0.231, 0.0247, 0.8205], ["O", 0.2224, 0.0533, 0.7225], ["Tb", 0.4893, 0.4477, 0.872], ["Tb", 0.0083, 0.0424, 0.7247], ["Ti", 0.8264, 0.3327, 0.6553], ["O", 0.8388, 0.9688, 0.6898], ["O", 0.3108, 0.6554, 0.9634], ["O", 0.3557, 0.5106, 0.6868], ["O", 0.5029, 0.5195, 0.6344], ["O", 0.1935, 0.5236, 0.7428], ["O", 0.5554, 0.8677, 0.8931], ["O", 0.9837, 0.508, 0.6352], ["O", 0.6669, 0.8019, 0.8205], ["Ti", 0.6728, 0.3753, 0.7045], ["Ti", 0.0386, 0.8939, 0.8222], ["O", 0.0575, 0.7484, 0.8085], ["O", 0.6919, 0.3453, 0.6328], ["Tb", 0.8471, 0.5128, 0.8102], ["Tb", 0.3398, 0.6703, 0.8812], ["Tb", 0.317, 0.1587, 0.6791], ["O", 0.5037, 0.0045, 0.635], ["O", 0.6641, 0.8114, 0.9627], ["O", 0.4355, 0.4654, 0.7562], ["O", 0.8545, 0.1561, 0.9626], ["O", 0.7843, 0.8635, 0.7457], ["O", 0.9414, 0.2108, 0.7399], ["Ti", 0.7668, 0.1612, 0.7507], ["Ti", 0.0119, 0.1373, 0.9398], ["Tb", 0.6663, 0.9804, 0.9353], ["O", 0.8337, 0.1906, 0.6345], ["O", 0.6976, 0.5458, 0.8424], ["O", 0.9603, 0.9766, 0.7987], ["Ti", 0.1655, 0.3689, 0.6729], ["Tb", 0.5144, 0.1987, 0.937], ["O", 0.1649, 0.8104, 0.9627], ["O", 0.009, 0.0061, 0.9642], ["O", 0.8719, 0.037, 0.9104], ["O", 0.8452, 0.6817, 0.6357], ["O", 0.2897, 0.8338, 0.7514], ["Ti", 0.01, 0.6904, 0.6621], ["O", 0.4, 0.5638, 0.8484], ["O", 0.1713, 0.2163, 0.916], ["O", 0.3482, 0.8432, 0.8522], ["Ti", 0.5205, 0.0055, 0.6742], ["O", 0.999, 0.4941, 0.9652], ["O", 0.0151, 0.8316, 0.7395], ["O", 0.7467, 0.3026, 0.8436], ["O", 0.6459, 0.0182, 0.7243], ["Ti", 0.3429, 0.6881, 0.7511], ["O", 0.5113, 0.0867, 0.8146], ["Ti", 0.1914, 0.869, 0.7215], ["O", 0.0007, 0.3689, 0.6827], ["O", 0.3761, 0.6942, 0.7902], ["O", 0.504, 0.7053, 0.7322], ["O", 0.3364, 0.1857, 0.9637], ["Ti", 0.3261, 0.3696, 0.9356], ["O", 0.4365, 0.3543, 0.8202], ["O", 0.7193, 0.0295, 0.784], ["Tb", 0.877, 0.3899, 0.8891], ["O", 0.6705, 0.8181, 0.6346], ["O", 0.3324, 0.1671, 0.6339], ["O", 0.3516, 0.9682, 0.6894], ["Ti", 0.1475, 0.6422, 0.9468], ["Ti", 0.8378, 0.6781, 0.7513], ["O", 0.4881, 0.3688, 0.917], ["O", 0.7917, 0.5173, 0.9035], ["O", 0.6493, 0.6977, 0.6857], ["O", 0.8163, 0.3021, 0.7878], ["Tb", 0.307, 0.8495, 0.8072], ["O", 0.6489, 0.212, 0.6812], ["O", 0.848, 0.6718, 0.9652], ["O", 0.6911, 0.5487, 0.727], ["O", 0.1258, 0.5876, 0.9081], ["O", 0.3542, 0.6676, 0.635], ["O", 0.7432, 0.3122, 0.7337], ["O", 0.6861, 0.6776, 0.89], ["O", 0.4394, 0.1932, 0.8662], ["Ti", 0.771, 0.8842, 0.7883], ["O", 0.1682, 0.3413, 0.6343], ["O", 0.1605, 0.3222, 0.964], ["O", 0.4766, 0.4932, 0.9655], ["O", 0.487, 0.349, 0.701], ["Tb", 0.6729, 0.5959, 0.9371], ["O", 0.9732, 0.9848, 0.6344], ["Ti", 0.7193, 0.1666, 0.8156], ["Ti", 0.4103, 0.1829, 0.8283], ["Tb", 0.5459, 0.0464, 0.8683], ["O", 0.9486, 0.5684, 0.856], ["O", 0.9798, 0.8267, 0.6805], ["Tb", 0.7612, 0.8948, 0.8698], ["O", 0.3644, 0.5099, 0.9091], ["O", 0.1437, 0.2092, 0.6898], ["O", 0.9415, 0.8416, 0.8574], ["O", 0.1463, 0.8094, 0.6357], ["O", 0.7403, 0.0617, 0.8459], ["O", 0.1105, 0.6934, 0.6981], ["O", 0.7513, 0.6701, 0.7866], ["Tb", 0.4974, 0.5768, 0.8047], ["Ti", 0.8318, 0.6376, 0.8707], ["O", 0.5254, 0.8406, 0.6808], ["Ti", 0.496, 0.5174, 0.7212], ["Ti", 0.4907, 0.6516, 0.658], ["O", 0.5113, 0.0127, 0.9628], ["O", 0.8399, 0.4929, 0.6845]]}, "definitions": "The barrier for holes is the channel's valence edge less the insulator's, and that for electrons is the insulator's conduction edge less the channel's. By our own rule, the glass's valence edge passes over one filled level for every 20 anions, which in oxides usually puts it 0.2 to 0.7 eV under the highest, and with nitrogen can put it further. Its conduction edge passes over up to as many empty levels that are spread over fewer than ten atoms.", "notes_on_the_results": {"known_limit": "Against 12 measured cases on GaN and SiC, ten of this method's conduction edges were within about 0.8 eV, as often high as low. MgO's was about 3 eV too low, and that of an oxide of Al and Ti 1.5 eV too high. So a change in the barrier for electrons between insulators was no better than predicting none. Where our DFT code holds a lanthanide's 4f shell in the core, it uses pslibrary's PAW files with an added f projector. That projector was set by agreement with VASP, so a repeat in VASP isn't wholly independent. "}, "run_times": ["r²SCAN and HSE06 on the channel's crystal in our DFT code (8 atoms): 8 s on 16 vCPUs (Intel Xeon).", "melt, quench and vibrations of the glass with PET-MAD, 6 runs (98 atoms): 2,085 to 2,365 s each on 4 vCPUs (AMD EPYC).", "r²SCAN relaxation of the glass in our DFT code, 6 runs (98 atoms): 110 to 521 s each on 16 vCPUs (AMD EPYC, Intel Xeon).", "levels of the glass in our DFT code, once with HSE06 and twice with dielectric-dependent PBE0, 6 runs (98 atoms): 219 to 518 s each on 16 vCPUs (AMD EPYC, Intel Xeon).", "melt and quench of the insulator on the channel with PET-MAD, 10 runs (278 atoms): 1,041 to 1,723 s each on 16 vCPUs (AMD EPYC, Intel Xeon).", "r²SCAN relaxation of the stack in our DFT code, 10 runs (374 atoms): 182 to 368 s each on 16 vCPUs (AMD EPYC, Intel Xeon)."]}